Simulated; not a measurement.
{"formula": "Sr2Cu3GaGe4", "space_group": "P-4m2", "property": "relaxed structure and formation energy", "method": {"name": "r²SCAN", "program": "dft", "known_error": "On alloys and other crystals with few anions or none in our tests, it missed measured formation enthalpies by 0.05 eV per atom and volumes by 1.5% on average. Its competing phases and elements may have used any of our builds. Put on one zero, their energies agreed within 0.13 meV per atom in nine of ten, but about one magnetic run in fifty ended in another state."}, "notes": ["A learned potential took the relaxation's first steps, and DFT finished it. No distortion of lower symmetry was looked for, except any that an order of spins or orbitals brings, so the crystal may be unstable against one.", "The hull is built from a list of measured and predicted phases of these elements, in the same method. Most of those were relaxed by a learned potential and then loosely by DFT, which in a few left the potential's cell as it was.", "In our tests the cohesive energies of 22 transition metals missed by 0.4 eV per atom on average, and a compound carries its elements' errors in proportion.", "The states at the Fermi level are averaged over about 0.1 eV.", "A label such as Cu1 counts that element's sites, in the structure's order.", "The formation energy is relative to fcc Sr (ferromagnetic in r²SCAN, unlike the real metal; the moments lower that metal by about 8 meV per Sr atom), fcc Cu, α-Ga and diamond Ge.", "Our list of phases has no other structure of this formula, so none was compared."], "structure": {"cell": {"a": 4.214, "c": 10.621}, "sites": [["Sr", "2g", 0, 0.5, 0.2544], ["Cu", "1a", 0, 0, 0], ["Cu", "2g", 0, 0.5, 0.6281], ["Ga", "1b", 0.5, 0.5, 0], ["Ge", "1c", 0.5, 0.5, 0.5], ["Ge", "1d", 0, 0, 0.5], ["Ge", "2g", 0, 0.5, 0.8608]], "relaxed_in": "r²SCAN", "before_relaxation": {"source": "a calculated one from the Alexandria database", "space_group": "P-4m2", "cell": {"a": 4.272, "c": 10.667}, "sites": [["Sr", "2g", 0, 0.5, 0.2528], ["Cu", "1a", 0, 0, 0], ["Cu", "2g", 0, 0.5, 0.628], ["Ga", "1b", 0.5, 0.5, 0], ["Ge", "1c", 0.5, 0.5, 0.5], ["Ge", "1d", 0, 0, 0.5], ["Ge", "2g", 0, 0.5, 0.8605]]}}, "values": {"formation_energy_eV_per_atom": -0.391, "energy_above_hull_meV_per_atom": 18, "cohesive_energy_eV_per_atom": 3.75, "band_gap_eV": 0.0, "states_at_fermi_level_per_eV_per_atom": 0.33, "unenhanced_sommerfeld_coefficient_mJ_per_K2_per_mol_of_atoms": 0.77, "density_g_per_cm3": 6.39, "volume_Å3_per_atom": 18.86, "magnetic_order": "none", "dimensions_of_bonding": 3, "is_polar": false, "nearest_neighbours_Å": {"Cu–Ge": 2.47, "Ga–Ge": 2.57, "Sr–Ge": 3.22}, "neighbours": {"Sr": "8 Ge (4 at 3.22 and 4 at 3.35 Å), 6 Cu (4 at 3.23 and 2 at 3.43 Å) and 2 Ga at 3.43 Å", "Cu1": "4 Ge at 2.57 Å, 4 Ga at 2.98 Å and 4 Sr at 3.43 Å", "Cu2": "5 Ge (1 at 2.47 and 4 at 2.51 Å) and 4 Sr at 3.23 Å", "Ga": "4 Ge at 2.57 Å, 4 Cu at 2.98 Å and 4 Sr at 3.43 Å", "Ge1 and Ge2": "4 Cu at 2.51 Å, 4 Ge at 2.98 Å and 4 Sr at 3.35 Å [distorted cuboctahedron]", "Ge3": "3 Cu (1 at 2.47 and 2 at 2.57 Å), 2 Ga at 2.57 Å and 4 Sr at 3.22 Å"}, "lowest_mixture_of_other_formulas": [{"formula": "SrCu2Ge2", "space_group": "I4/mmm", "share_of_atoms": 0.732, "formation_energy_eV_per_atom": -0.403, "structure_is_from": "the Materials Project"}, {"formula": "SrGa2Ge3", "space_group": "Cmc2_1", "share_of_atoms": 0.171, "formation_energy_eV_per_atom": -0.362, "structure_is_by_analogy": true}, {"formula": "SrGa4", "space_group": "I4/mmm", "share_of_atoms": 0.054, "formation_energy_eV_per_atom": -0.479, "structure_is_from": "the Materials Project"}, {"formula": "Sr2CuGe3", "space_group": "Fmmm", "share_of_atoms": 0.043, "formation_energy_eV_per_atom": -0.617, "structure_is_from": "Alexandria"}], "energy_above_that_mixture_meV_per_atom": 18}, "notes_on_the_results": {"notes": ["The relaxed crystal is itself among the listed phases, one from Alexandria.", "No lower state came from starting with parallel spins."]}, "run_times": {"relaxation_and_ground_state": ["The learned potential PET-MAD, first guess at the structure, which DFT may not use (10 atoms): 15 s on 4 vCPUs (Intel Xeon).", "r²SCAN single point, 5 runs (10 atoms): from 12 s (196 k-points, light settings) to 23 s (486 k-points) on 4 vCPUs (AMD EPYC), summing to 91 s.", "r²SCAN relaxation (10 atoms, 196 k-points, 5 steps): 25 s on 4 vCPUs (AMD EPYC).", "r²SCAN relaxation (10 atoms, 486 k-points, 5 steps): 16 s on 16 vCPUs (AMD EPYC).", "r²SCAN single point with band energies (10 atoms, 256 k-points, bands at 126 k-points): 15 s on 16 vCPUs (AMD EPYC).", "Together these used 17 vCPU-minutes."]}}